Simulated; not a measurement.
{"material": "amorphous Si₁₇Te₅₀S₃₃", "nominal_atomic_percent": {"S": 33.0, "Si": 17.0, "Te": 50.0}, "how_its_cells_were_made": "A learned potential (a NEP) cooled 6 melts of about 100 atoms (starting temperature 1200 K) at 0.7 K/ps, under 0.3 GPa, and another, PET-MAD, annealed them. VASP, in r²SCAN+rVV10 without spin, then relaxed each glass's atoms and volume at 0 K. The melts were cooled under a load, which was chosen to bring six trial glasses near their measured densities. So fast a quench leaves more disorder than a real glass has, and the composition may really crystallise or unmix.", "caution": "Some of these results are doubtful; see the notes after them.", "cell": "Number 4 of 6. One cell's values scatter about the glass's.", "atoms_in_the_cell": {"S": 33, "Si": 17, "Te": 50}, "structure": {"method": "A learned potential's quench, last relaxed in r²SCAN+rVV10 by our DFT code.", "cubic_cell_side_angstrom": 14.795, "positions_angstrom": {"S": [[4.23, 10.07, 3.2], [9.05, 8.31, 11.46], [4.07, 10.59, 10.84], [6.75, 4.72, 2.76], [3.84, 2.73, 3.48], [12.2, 14.75, 4.43], [10.61, 11.8, 5.42], [13.55, 11.56, 3.62], [3.9, 6.51, 3.39], [14.48, 9.6, 0.07], [4.39, 13.95, 3.15], [0.96, 14.38, 3.83], [7.3, 10.95, 4.02], [10.88, 1.49, 1.43], [9.52, 9.98, 14.19], [1.53, 12.14, 1.54], [12.04, 4.47, 14.53], [3.81, 4.44, 0.52], [6.15, 9.21, 13.41], [12.2, 7.89, 12.72], [6.0, 1.82, 1.2], [2.62, 0.68, 0.9], [6.89, 7.42, 5.0], [3.07, 8.22, 0.46], [13.47, 14.13, 1.2], [9.77, 8.88, 3.67], [11.87, 7.73, 1.36], [10.31, 4.82, 2.47], [1.06, 8.25, 3.0], [0.01, 6.39, 0.01], [7.43, 11.5, 11.51], [6.81, 8.09, 1.82], [9.24, 6.45, 14.27]], "Si": [[6.0, 6.69, 3.2], [11.76, 12.72, 3.87], [8.06, 9.79, 12.63], [10.85, 5.94, 0.74], [3.19, 8.41, 2.62], [2.42, 13.91, 2.33], [11.71, 3.45, 1.59], [7.64, 8.86, 3.63], [14.68, 13.02, 2.59], [1.0, 8.08, 0.88], [5.53, 10.97, 12.36], [10.14, 8.13, 13.28], [13.27, 7.87, 14.56], [5.11, 3.62, 1.98], [9.42, 10.98, 3.82], [12.6, 0.8, 2.51], [4.29, 1.07, 2.2]], "Te": [[14.76, 13.04, 11.87], [5.31, 7.23, 9.97], [4.67, 12.75, 13.92], [13.08, 2.45, 7.57], [13.89, 0.56, 9.55], [2.73, 1.99, 8.05], [5.35, 5.62, 13.87], [7.15, 13.35, 0.13], [13.66, 4.82, 10.81], [10.78, 12.53, 10.89], [7.63, 6.72, 8.49], [13.36, 8.75, 5.95], [0.49, 11.43, 7.2], [8.24, 9.37, 7.87], [8.03, 13.43, 8.39], [12.46, 1.93, 11.72], [2.3, 7.3, 11.71], [12.9, 6.32, 4.8], [7.58, 1.07, 4.88], [14.57, 10.44, 10.77], [0.27, 7.17, 9.83], [10.19, 2.21, 9.12], [6.53, 3.89, 12.13], [3.46, 0.86, 12.37], [0.76, 2.93, 6.17], [2.52, 10.7, 5.27], [1.2, 5.7, 6.17], [10.22, 14.67, 7.54], [7.52, 2.93, 8.66], [2.26, 10.0, 12.47], [6.13, 14.21, 6.34], [3.91, 5.37, 6.57], [10.23, 12.43, 1.92], [4.1, 4.77, 9.23], [2.67, 12.89, 9.04], [12.32, 12.54, 13.12], [3.84, 9.1, 7.1], [5.81, 10.72, 8.14], [13.82, 2.95, 2.84], [1.83, 3.09, 12.21], [8.66, 2.63, 13.36], [11.88, 7.97, 8.26], [11.02, 5.44, 10.17], [8.24, 14.77, 12.82], [11.5, 5.43, 7.13], [14.57, 1.8, 13.48], [7.41, 3.65, 6.07], [12.4, 11.18, 9.04], [4.43, 0.21, 9.85], [1.04, 14.31, 7.32]]}}, "density": {"method": "The volume that VASP's r²SCAN+rVV10 gave after the learned potential's quench.", "known_error": "It was about 4% under the measured density in 32 chalcogenide glasses and films.", "g_per_cm3": 4.06}, "thermal_conductivity": {"method": "Calculated by the harmonic theory of Allen and Feldman, in r²SCAN+rVV10 without spin, by our plane-wave PAW DFT code. That relaxed the cell's atoms again at its volume, to 0.003 eV/Å, and found its force constants by perturbation theory, at 300 eV and Γ. They were interpolated to 4×4×4 wavevectors. The long-ranged forces of the Born charges are left out in this cell, where the filled and empty levels at that k-point, which may be a defect's, lie within 0.5 eV, and the levels there are smeared by 0.05 eV. A mode's diffusivity sums its couplings to the others by the heat flux, and we gave that sum's delta function a Gaussian's standard deviation of 0.45 meV, which is four spacings of the lower half of the modes. The modes have Bose–Einstein statistics, and the structure is frozen at every temperature. Anharmonicity, the long free paths of sound waves, any electrons' heat and a film's interfaces are left out.", "known_error": "It usually reads low, and it failed its check on changes. For about 35 chalcogenide glasses and films at room temperature, it gave a median of about 0.75 of the measured value, and 0.6 to 1.15 for eight in ten. Most bulk selenides read about 0.7, as did Ge₂Sb₂Te₅, the best-measured film, while one laboratory's films and two Te-rich glasses mostly read high. It followed the changes among bulk Ge–Ga–Se glasses, but among like tellurides it did worse than assuming none. Other temperatures are unchecked, and many such glasses soften or crystallise below 600 K.", "cautions": ["Some of these results are doubtful; see the notes after them."], "at_300_k_w_per_m_k": 0.149, "along_x_y_and_z_at_300_k_w_per_m_k": [0.185, 0.178, 0.0836], "by_temperature_w_per_m_k": {"100 K": 0.124, "150 K": 0.136, "200 K": 0.142, "250 K": 0.146, "300 K": 0.149, "400 K": 0.152, "500 K": 0.153, "600 K": 0.154}, "notes_on_the_results": {"cautions": ["In this cell, some interpolated modes away from Γ are imaginary, and are left out."]}}, "notes_on_the_results": {"caution": ["Some or all of this glass's cells have partly unmixed, into domains about as wide as a cell. So the values can depend on the cell's size, and needn't be a uniform glass's. "]}, "run_times": ["r²SCAN+rVV10 relaxation, perturbation theory and Allen–Feldman sums in our DFT code (100 atoms): 883 s on 16 vCPUs (AMD EPYC)."]}